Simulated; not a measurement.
{"formula": "Cs4B9Se9", "space_group": "P-1", "property": "band gap", "method": {"name": "HSE06, without phonons or spin–orbit coupling, but for the values that name the coupling", "program": "dft", "known_error": "In our tests on 150 semiconductors to which it gave 1 to 4 eV, HSE06 missed the measured gap by 0.3 eV on average, and was up to about 1 eV too narrow in ionic ones."}, "notes": ["Coordinates of k are in the reciprocal axes of the conventional cell."], "values": {"band_gap_eV": 3.32, "gap_type": "indirect", "valence_top_at": "zone-boundary point k = (0.5, 0, 0)", "conduction_bottom_at": "Γ", "least_direct_gap_eV": 3.43, "least_direct_gap_at": "Γ", "band_gap_with_spin_orbit_eV": 3.31}, "structure": {"cell": {"a": 10.652, "b": 10.712, "c": 11.031, "alpha": 103.53, "beta": 91.33, "gamma": 109.39}, "sites": [["Cs", "2i", 0.0048, 0.1423, 0.3741], ["Cs", "2i", 0.3686, 0.1123, 0.134], ["Cs", "2i", 0.3741, 0.7458, 0.5263], ["Cs", "2i", 0.3821, 0.3289, 0.7426], ["B", "2i", 0.025, 0.3822, 0.8787], ["B", "2i", 0.0311, 0.658, 0.9803], ["B", "2i", 0.0374, 0.4902, 0.1449], ["B", "2i", 0.1311, 0.5591, 0.9186], ["B", "2i", 0.1354, 0.4539, 0.022], ["B", "2i", 0.1374, 0.6233, 0.0832], ["B", "2i", 0.181, 0.857, 0.3066], ["B", "2i", 0.2367, 0.8307, 0.8552], ["B", "2i", 0.253, 0.423, 0.2589], ["Se", "2i", 0.0175, 0.2289, 0.7297], ["Se", "2i", 0.0823, 0.8419, 0.9464], ["Se", "2i", 0.0974, 0.4744, 0.311], ["Se", "2i", 0.2637, 0.0131, 0.4434], ["Se", "2i", 0.2775, 0.6578, 0.8283], ["Se", "2i", 0.2896, 0.4067, 0.0801], ["Se", "2i", 0.2895, 0.7749, 0.1938], ["Se", "2i", 0.3424, 0.9815, 0.796], ["Se", "2i", 0.3662, 0.3969, 0.3789]], "relaxed_in": "r²SCAN+rVV10", "starting_structure": "a measured one from the Crystallography Open Database"}, "ground_state": {"method": "r²SCAN+rVV10", "program": "dft", "energy_above_hull_meV_per_atom": 0, "band_gap_eV": 2.75, "magnetic_order": "none"}, "notes_on_the_results": {"notes": ["The gap with spin–orbit coupling is HSE06's, less the 0.01 eV that the coupling takes from the gap in r²SCAN on this structure."]}, "run_times": {"this_property": ["HSE06 single point with band energies (44 atoms, 8 k-points, bands at 5 k-points): 69 s on 32 vCPUs (AMD EPYC).", "r²SCAN single point, 2 runs (44 atoms): 27 s (12 k-points) and 28 s (36 k-points) on 16 vCPUs (AMD EPYC).", "r²SCAN single point with band energies, 2 runs (44 atoms, 12 k-points): 39 s (bands at 45 k-points) and 56 s (bands at 53 k-points) on 16 vCPUs (AMD EPYC).", "r²SCAN+SOC single point with band energies (44 atoms, 12 k-points, with a search for the band edges over many further k-points): 77 s on 16 vCPUs (AMD EPYC).", "Together these used 97 vCPU-minutes.", "Of these, the runs added for a study of the band edges with spin–orbit coupling (methods run: r²SCAN, r²SCAN+SOC) used 61 vCPU-minutes.", "A calculation may also rest on runs that weren't added for it."]}}